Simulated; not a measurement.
{"formula": "MnIrPtGa", "space_group": "I-4m2", "property": "plasma frequency and Fermi velocity", "method": {"name": "r²SCAN", "program": "The DFT code and BoltzTraP2 26.3.1", "known_error": "In our tests on 28 metals, its plasma frequencies missed the measured ones by 13% in the median and were mostly too high, most of all in the magnets Fe and FeSn, at 1.7 and 2.6 times the measured."}, "notes": ["BoltzTraP2 interpolated the bands from 175 irreducible k-points. The sums over the Fermi surface are at 300 K, without spin–orbit coupling. The plasma frequency is Drude's, unscreened. All electrons are taken to have one mean free path λ, which isn't calculated. Correlations that make electrons heavier are left out.", "These are the figures of the magnetic order that is given, and can change much with that order.", "The remaining notes are on the crystal's structure and ground state.", "r²SCAN can give a metal moments that are too large, or that the real one lacks, and can choose the wrong order."], "values": {"plasma_frequency_eV": 3.5, "rms_fermi_velocity_1e5_m_per_s": 5.73, "resistivity_times_mean_free_path_1e-16_ohm_m2": 24.5, "lowest_plasma_frequency_eV": 3.03, "highest_plasma_frequency_eV": 4.29, "resistivity_times_mean_free_path_along_best_axis_1e-16_ohm_m2": 17.2, "resistivity_times_mean_free_path_along_worst_axis_1e-16_ohm_m2": 31.1}, "structure": {"cell": {"a": 4.043, "c": 6.967}, "sites": [["Mn", "2a", 0, 0, 0], ["Ir", "2c", 0, 0.5, 0.25], ["Pt", "2d", 0, 0.5, 0.75], ["Ga", "2b", 0, 0, 0.5]], "relaxed_in": "r²SCAN", "starting_structure": "a calculated one from the Alexandria database"}, "ground_state": {"method": "r²SCAN", "program": "dft", "energy_above_hull_meV_per_atom": 9, "magnetic_order": "antiferromagnetic"}, "notes_on_the_results": {"notes": ["The plasma frequency is 3.03 eV in the ab plane and 4.29 along c, with a root mean square of 3.50. On their own k-mesh, these sums have 0.20 states per eV and atom at the Fermi level.", "The resistivity times λ is 31.1 × 10⁻¹⁶ Ω m² in the ab plane and 17.2 along c, with a harmonic mean of 24.5."]}, "run_times": {"this_property": ["r²SCAN single point with band energies, 3 runs (8 atoms, 720 k-points, spin-polarised): from 21 s (bands at 75 k-points) to 28 s (bands at 320 k-points) on 16 vCPUs, summing to 71 s.", "BoltzTraP2, band interpolation and Boltzmann transport, 2 runs (8 atoms, 10 bands): 7 s (75 irreducible k-points) and 8 s (175 irreducible k-points) on 4 vCPUs (AMD EPYC).", "Together these used 20 vCPU-minutes."]}}